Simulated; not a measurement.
{"formula": "Ti3Sn7O20", "space_group": "Cmmm", "property": "point defect", "of": {"defect": "interstitial Sn"}, "method": {"name": "DD-RSH-CAM supercell at one k-point, with the atoms held where r²SCAN left them after a search in PBEsol, and corrected for its size", "program": "VASP 6.6.1, with our DFT code for the band gap and the permittivities, and pydefect 0.10.1 for the correction", "known_error": "This sort of defect wasn't checked systematically, but donors' levels deeper than 0.1 eV were 0.4 eV from measured ones on average, and anion vacancies' 0.2 eV."}, "notes": ["Charges from +4 to 0 were calculated, in a supercell of 120 atoms whose images lie 9.4 Å apart. There, at one mean-value k-point, away from Γ, VASP relaxed 18 defect structures with PBEsol, and then, with r²SCAN, the best at each charge that the defect held. A relaxation stops, often at its first step in the second functional, once it is predicted to gain under 4 meV more in the first or 8 meV in the second, and that gain is counted. One that runs out of steps may have up to 50 meV left. The size correction (after Kumagai and Oba) uses a static permittivity of 20 to 23 by axis.", "VASP then ran DD-RSH-CAM on three of the defect's structures and on the perfect cell, with the atoms held. Those are the states that were stable in r²SCAN or might become so, and the hybrid hasn't tested any other charge. The valence-band top is the perfect cell's highest level, moved by r²SCAN's step from its k-point to the true top, and the gap of 5.1 eV is DD-RSH-CAM's by our DFT code. These values leave out spin–orbit coupling, which hardly changes the ground state's gap. DD-RSH-CAM's share of exact exchange falls from 100% at short range to 21% at long range, which is the inverse of the crystal's electronic permittivity, and is half way between at 0.3 Å. Where a band edge is made of d levels whose shell isn't full, DD-RSH-CAM's gap can be far too wide: by 1 to 3 eV in the monoxides from MnO to NiO (Liu et al., 2020, J. Phys.: Condens. Matter 32, 015502). In our tests it is 0.7 eV too wide in TiO₂, whose shell is empty, and in LiCoO₂, whose cobalt has no moment, it is 6.5 eV where HSE06 gives 4.2.", "Each charge's spin was chosen at a k-point that splits degenerate levels, and in PBEsol unless another came close there, so a higher one may be the true one. Only its likeliest places were calculated, so a lower one may have been missed. Only the nearest neighbours are listed, so longer bonds may be left out.", "The remaining notes are on the crystal's structure and ground state.", "The gap in r²SCAN is typically 20 to 30% too narrow, by our tests."], "caution": "Some of these results are doubtful; see the notes after them.", "structure": {"cell": {"a": 6.657, "b": 6.662, "c": 15.678}, "sites": [["Ti", "2a", 0, 0, 0], ["Ti", "4l", 0, 0.5, 0.2995], ["Sn", "2c", 0.5, 0, 0.5], ["Sn", "4k", 0, 0, 0.1993], ["Sn", "4k", 0, 0, 0.3975], ["Sn", "4l", 0, 0.5, 0.0995], ["O", "4h", 0.1942, 0, 0.5], ["O", "4i", 0, 0.2972, 0], ["O", "8n", 0, 0.3088, 0.2032], ["O", "8n", 0, 0.3092, 0.3955], ["O", "8o", 0.1912, 0, 0.0959], ["O", "8o", 0.2029, 0, 0.2987]], "relaxed_in": "r²SCAN", "starting_structure": "a calculated one from the Materials Project"}, "values": {"host_band_gap_eV": 5.1, "stable_charges": null, "transition_levels": [{"charges": "+4/+3", "above_valence_band_eV": 3.3, "below_conduction_band_eV": 1.8}, {"charges": "+3/+2", "above_valence_band_eV": 3.91, "below_conduction_band_eV": 1.18}, {"charges": "+2/+1", "above_valence_band_eV": null, "below_conduction_band_eV": null}, {"charges": "+1/0", "above_valence_band_eV": null, "below_conduction_band_eV": null}]}, "ground_state": {"method": "r²SCAN", "program": "our DFT code", "energy_above_hull_meV_per_atom": 30, "magnetic_order": "none"}, "notes_on_the_results": {"notes": ["As the Fermi level rises through the gap, the defect's charge seems to go from +4 to +3, then +2, then +1, then 0. (+4/+3) lies 3.30 eV above the valence-band top and 1.80 eV below the conduction-band bottom. (+3/+2) lies 3.91 eV above the valence-band top and 1.18 eV below the conduction-band bottom. (+2/+1) isn't settled: at a charge of +1, its electron might trap itself in so polar a crystal, and no distortion that would trap it was calculated. (+1/0) isn't settled: at a charge of +1, its electron might trap itself in so polar a crystal, and no distortion that would trap it was calculated. It isn't known whether the defect can turn negative.", "Counting from the valence-band top, the study from r²SCAN's energies, in HSE06's gap of 3.7 eV, has (+4/+3) at 2.78 eV; (+3/+2) unsettled at 3.19 eV; (+2/+1) not settled; (+1/0) not settled. That puts (+4/+3) 0.93 eV below HSE06's conduction-band bottom. That study's energy at a charge of +3 isn't plain r²SCAN's, whose self-interaction tends to spread a carrier. The trapped electron's energy is taken from its orbital, as calculated in the same structure without that carrier. Not all of that study's levels are settled.", "At a charge of +2, it has 4 O at 1.98 to 2.07 Å, and one Sn atom has moved 1.2 Å away from it. At a charge of +3, with one unpaired electron and 89% of the atoms' spin on one Ti, it has 6 O at 1.97 to 2.12 Å. At a charge of +4, it has 6 O at 1.97 to 2.12 Å.", "At a charge of +3, DD-RSH-CAM leaves a force of 0.8 eV/Å, net of any in the perfect cell, on an atom, so that state might gain up to some tenths of an eV by relaxing. With self-interaction taken out, the study in r²SCAN traps an electron 0.93 eV from the conduction-band bottom, at a charge of +3. Methods can differ by half an eV or more on such a carrier, even on one structure."]}, "run_times": {"this_property": ["Our DFT code, r²SCAN DFPT permittivity and Born charges with their ground state (30 atoms, 50 k-points, further k-points of its own for the field's response): 46 s on 16 vCPUs (AMD EPYC).", "Our DFT code, RPA@r²SCAN dielectric matrix at one q-point with its ground state (30 atoms, 4 k-points, 1,450 empty bands, 150 eV screening cutoff): 64 s on 16 vCPUs (AMD EPYC).", "Our DFT code, DD-RSH-CAM single point (30 atoms, 36 k-points): 2.9 min on 16 vCPUs (AMD EPYC).", "Our DFT code, DD-RSH-CAM's screened stand-in single point with band energies (30 atoms, 36 k-points, bands at 2 k-points): 3.4 min on 16 vCPUs (AMD EPYC).", "Our DFT code, r²SCAN single point (30 atoms, 32 k-points): 15 s on 4 vCPUs (Intel Xeon 6975P-C).", "Our DFT code, HSE06 single point with band energies (30 atoms, 36 k-points, bands at 2 k-points): 78 s on 16 vCPUs (AMD EPYC 9R45).", "Our DFT code, r²SCAN single point with band energies (30 atoms, 50 k-points, bands at 4 k-points): 11 s on 4 vCPUs (AMD EPYC 9R45).", "Our DFT code, r²SCAN DFPT Γ-point phonons, permittivity and Born charges with their ground state (30 atoms, 50 k-points, further k-points of its own for the field's response): 5.3 min on 4 vCPUs (AMD EPYC 9R45).", "pydefect, finite-size charge corrections, 24 runs: 2 to 11 s each on 4 vCPUs, summing to 91 s.", "Its runs, timed or not, include those on the perfect crystal, and the semilocal search for the defect's structures."]}}